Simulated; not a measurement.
{"formula": "TmFeO3", "space_group": "Pnma", "property": "relaxed structure and ground state", "method": {"name": "r²SCAN+U (U = 2.5 eV on Fe)", "program": "our DFT code", "in_general": "The crystal is relaxed with density functional theory in our DFT code, a plane-wave PAW code, using r²SCAN+U, with spin. That is r²SCAN, a meta-GGA functional, with Dudarev's U of 1.4 eV on Ti, 1 eV on V, 1 eV on Cr, 1.7 eV on Mn, 2.5 eV on Fe, 2.3 eV on Co, 2.4 eV on Ni, 2.7 eV on Mo and 3 eV on W. DFT starts from a learned potential's guess (PET-MAD or PET-OMat) where that lies near the starting structure, and from the starting structure too where the guess goes far. A few collinear magnetic orders are tried wherever a moment survives, and the relaxation keeps the starting symmetry unless such an order, or an order of the orbitals, lowers it. All this is at 0 K, for perfectly ordered crystals, without zero-point energy, spin–orbit coupling or long-range dispersion forces. Each U acts on the metal's d orbitals, made orthogonal to its neighbours' orbitals. Shinagawa et al. fitted the values to oxides' enthalpies and cathodes' voltages (2026, arXiv:2611.35542), and we refitted V's and Fe's to measured enthalpies, since theirs act on other orbitals and are too strong on these. With a U the d electrons can settle in several states, so our DFT code searches for the lowest within the cell. Where its orbitals have less symmetry than the crystal, the atoms are free to follow. Bonding puts some charge into orbitals that are formally empty, most often under 0.4 of an electron for each orbital and spin, but up to about 0.75 in those that point at the anions around trivalent or tetravalent Mn or Ni. So a d shell's printed occupations add up to more than its ion's count, by about 0.3 for a divalent ion in an oxide, 1 for a trivalent one, 2 for a tetravalent one, and 2 to 4.5 where it is formally empty.", "caveats": ["Holding 4f in the core leaves false steps in formation energy. Beyond La's own error against measurement, our sesquioxides in plain r²SCAN are bound too weakly by 0.4 eV for each Pr, 0.25 for Nd and 0.1 for Sm, and too strongly by up to 0.1 for Tb to Er and 0.2 for Tm.", "The steps are smaller in alloys. The energy above competing phases mostly cancels these steps. A frozen 4f shell overstates the lanthanides' contraction. In our r²SCAN tests against measured cells, insulators' volumes were typically 2% too large with Pr or Nd and 1 to 2% too small with Dy to Tm, against 0.5% too large with Y, La or Lu.", "The reference energies of O₂, F₂, Cl₂ and each metal with a U, and most values of U, were fitted to measured formation enthalpies, which may have included this crystal's.", "Iron's U was chosen here to suit measured enthalpies, one measured voltage and the measured band gap of Fe₂O₃.", "Our PAW files hold the 4f electrons of Tm in the core, as those of a trivalent ion, so its 4f moments and levels are left out unless a method treats that shell by name."]}, "notes": ["Tm is calculated as trivalent, with its 4f electrons held in the core, so their moment and levels are left out. Its PAW file is pslibrary's, regenerated by Quantum ESPRESSO 7.5's atomic code with an added f projector that was set by agreement with VASP.", "Holding 4f in the core leaves false steps in formation energy. Beyond La's own error against measurement, our sesquioxides in plain r²SCAN are bound too weakly by 0.4 eV for each Pr, 0.25 for Nd and 0.1 for Sm, and too strongly by up to 0.1 for Tb to Er and 0.2 for Tm. Gd's and Lu's, with 4f in the valence, are 0.15 and 0.2 too weak on that scale. The steps are smaller in alloys. The energy above competing phases mostly cancels these steps. A frozen 4f shell overstates the lanthanides' contraction. In our r²SCAN tests against measured cells, insulators' volumes were typically 2% too large with Pr or Nd and 1 to 2% too small with Dy to Tm, against 0.5% too large with Y, La or Lu."], "values": {"volume_Å3_per_atom": 10.96, "density_g_per_cm3": 8.27, "band_gap_eV": 2.71, "least_direct_gap_eV": 2.71, "magnetic_order_without_4f_moments": "antiferromagnetic", "net_spin_moment_without_4f_moments_μB_per_formula_unit": 0.0, "largest_atomic_spin_moment_without_4f_moments_μB": 3.93}, "structure": {"cell": {"a": 5.558, "b": 7.574, "c": 5.207}, "sites": [["Tm", "4c", 0.0724, 0.25, 0.4781], ["Fe", "4a", 0, 0, 0], ["O", "4c", 0.4532, 0.25, 0.6227], ["O", "8d", 0.1934, 0.5626, 0.6898]], "relaxed_in": "r²SCAN+U (U = 2.5 eV on Fe)", "starting_structure": "a measured one from the Crystallography Open Database", "before_relaxation": {"space_group": "Pnma", "cell": {"a": 5.576, "b": 7.584, "c": 5.251}, "sites": [["Tm", "4c", 0.0691, 0.25, 0.481], ["Fe", "4a", 0, 0, 0], ["O", "4c", 0.4559, 0.25, 0.6148], ["O", "8d", 0.1943, 0.5587, 0.6907]]}}, "measured": ["Measured at an unlisted temperature: a = 5.576 Å, b = 7.584 Å and c = 5.251 Å (Marezio et al., Acta Crystallographica B 26, 2008, 1970; COD 2107088). The relaxed volume is 1.3% smaller. In the measured cell, the relaxed fractional coordinates put every atom within 0.05 Å of its measured place."], "notes_on_the_results": {"notes": ["Relaxed TmFeO₃: space group Pnma, 20 atoms in the primitive cell, 10.96 Å³ per atom, 8.27 g/cm³", "Neighbours: Tm has 8 O at 2.18 to 2.70 Å [1 more O at 3.20 Å]. Fe has 6 O (2 at 2.00, 2 at 2.02 and 2 at 2.03 Å) [FeO₆ octahedron]. O1 has 2 Fe at 2.02 Å and 2 Tm at 2.18 and 2.25 Å. O2 has 2 Fe at 2.00 and 2.03 Å and 3 Tm (1 at 2.23, 1 at 2.44 and 1 at 2.70 Å). The shortest Tm–Fe distance is 3.04 Å, Tm–Tm 3.66 Å and Fe–Fe 3.79 Å.", "Formation energy: −2.927 eV per atom, from hcp Tm (space group P6_3/mmc), Fe's fitted energy and O₂'s fitted energy.", "Magnetism: antiferromagnetic, with no net moment. Spins are opposed in all of the Fe–Fe pairs at 3.79 Å and in all at 3.81 Å. The spins form alternating (110) layers, 2.2 Å apart. The pairs that O bridges at over 140° are Fe–O–Fe at 3.81 Å (142°), all opposed. The moments within atomic spheres, whose radii are about 0.4 of each atom's shortest bond and so grow with it, are Fe ±3.93 μB. Tm's 4f moment is left out, since its 4f electrons are held in the core.", "This is the lowest state found from 18 collinear starts. On the structure relaxed from parallel spins, rougher runs with fewer k-points give the states these energies in meV per Fe, by the share of Fe–Fe pairs that are opposed: this order (all at 3.80 Å, all at 3.82 Å and none at 5.22 Å), −197; half at 3.80 Å, all at 3.82 Å and none at 5.22 Å, −170; none at 3.80 Å, all at 3.82 Å and none at 5.22 Å, −143; all at 3.80 Å, half at 3.82 Å and none at 5.22 Å, −135; parallel, 0. With each relaxed and with the full k-points, this state lies 202 meV per Fe below parallel spins. The list leaves out further states, from −133 up.", "Occupations of the d shells' natural orbitals, out of 1 for each spin, with U = 2.5 eV on Fe: Fe, majority 1.00 × 3, 0.99 × 2 and minority 0.28, 0.27, 0.10, 0.09 × 2.", "Band gap (r²SCAN+U): 2.71 eV, direct, at the zone-boundary point k = (0, 0.5, 0.5). Here k is in the reciprocal axes of the conventional cell."]}, "run_times": {"this_calculation": ["Our DFT code, r²SCAN+U single point, 22 runs: from 11 s (20 atoms, 36 k-points, light settings) to 61 s (40 atoms, 18 k-points, spin-polarised, light settings) on 4 vCPUs, summing to 12 min.", "Our DFT code, r²SCAN+U single point, 7 runs (spin-polarised): from 8 s to 17 s (both of those: 40 atoms, 16 k-points, light settings) on 16 vCPUs (AMD EPYC), summing to 80 s.", "Our DFT code, r²SCAN+U relaxation, 3 runs (20 atoms, spin-polarised): from 15 s to 39 s (both of those: 54 k-points, 7 steps) on 16 vCPUs, summing to 90 s.", "Our DFT code, r²SCAN+U search for the lowest filling of the orbitals (20 atoms, 18 k-points, spin-polarised, light settings): 38 s on 4 vCPUs (Intel Xeon).", "Our DFT code, r²SCAN+U single point with band energies, 2 runs (20 atoms, 200 k-points, spin-polarised): 12 s (bands at 5 k-points) and 25 s (bands at 101 k-points) on 16 vCPUs (AMD EPYC).", "Together these used 1.8 vCPU-hours."]}}